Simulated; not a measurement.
{"material": "amorphous SiO₂/largely crystalline HfO₂ with an oxide layer of 75% Gd and 25% Zr", "family": "dipole layers between amorphous silica and largely crystalline hafnia", "design": {"dopant": "Zr", "codopant": "Gd", "share": 75}, "added_cations_1e14_per_cm2": {"Gd": 5.44, "Zr": 1.81}, "method": "Learned potentials made this structure. NEP89 quenched the two films, and PET-MAD relaxed them, and then, with every mass set to 25 u, melted the middle of the stack at 5000 K, held it at 3200 K for 4.5 ps, cooled it to 1400 K in 9 ps and then to 100 K, and relaxed it. r²SCAN in VASP at 420 eV (PAW, Γ point, dipole correction) then relaxed it for up to 12 steps, towards 0.12 eV/Å. Atoms tagged 0 stayed where the potentials put them, and those tagged 2 moved as one body. A threshold shift is the vacuum step of a blank, which is the same stack with a layer of HfO₂, less this stack's. The learned potential is poor for open 4f shells, so it melted Y in place of Gd, and only the DFT relaxation tells the two apart. There Gd is trivalent, with its 4f electrons held in the core, so their levels are left out of the gap. Our DFT code has no PAW file of Eu, Gd or Yb with 4f in the core, so VASP calculated these cells. The undoped ones are our DFT code's.", "check_against_measurements": "This method missed its check: for six elements, differences between mean shifts were 0.32 V off, where 0.25 was allowed and predicting no change gives 0.44. That supports a large change's direction, and not its size. The other quantities are unchecked. Measured with Gd alone, in other stacks: about −0.35 V from a cap of unknown dose, though +0.11 V without the gate's silicon overlayer (Caraveo-Frescas et al., Applied Physics Letters, 2012). No measured shift was compared for Zr.", "limits": "There is no silicon channel, gate metal or fixed charge, and the layer was put at the interface by hand. The potentials have no explicit long-range electrostatics. PET-MAD's energies favour large dipoles more than r²SCAN's do, so it probably exaggerates differences between layers. The slab's free faces can set its gap. The melt's height is fixed by an assumed volume for each oxide, which the added thickness mostly repeats.", "note": "This is one small glass. Its step scatters from glass to glass by 0.6 to 1.2 V, depending on the layer, so only the mean of many is a prediction. A state's shares are of its weight inside VASP's PAW spheres, and another division would give other shares.", "zero_of_the_shifts": "The blank only adds HfO₂ to HfO₂, which should shift nothing, yet its vacuum step lies 0.26 ± 0.05 V from that of the stack with no layer, for an unknown cause. So the zero of these shifts is unsure by about that much, and those from the blank were mostly more negative than the measured ones. This layer's mean shift is negative from the blank and positive from the stack with no layer, so the calculation doesn't show which way it moves a threshold.", "threshold_shift_of_all_cells_V": {"mean": -0.244, "standard_error": 0.07, "cells": 128, "mean_from_the_stack_with_no_layer": 0.021}, "r2SCAN": {"vacuum_step_hafnia_less_silica_eV": -1.255, "slab_gap_eV": 4.256, "highest_filled_state_shares": {"O": 0.92, "Si": 0.0, "Hf": 0.06, "Gd": 0.01, "Zr": 0.01}, "lowest_empty_state_shares": {"O": 0.17, "Si": 0.0, "Hf": 0.75, "Gd": 0.08, "Zr": 0.0}, "threshold_shift_V": -0.669, "largest_force_left_eV_per_angstrom": 0.053, "dopants": {"Gd": {"effective_coordination_number": 5.44, "oxygen_bond_angstrom": 2.321, "share_of_its_oxygens_on_Si": 0.32, "share_of_its_oxygens_on_Hf": 0.71}, "Zr": {"effective_coordination_number": 5.32, "oxygen_bond_angstrom": 2.072, "share_of_its_oxygens_on_Si": 0.45, "share_of_its_oxygens_on_Hf": 0.45}}, "Si_O_Si_bridges": 40, "oxygens_on_one_Si": 16, "O_O_bonds": 0}, "structure_from_the_learned_potentials": {"cell_angstrom": [10.5, 10.5, 29.0], "elements": "O O O O O Si O Si O O O O Si O Si O Si O Si O O O O Si O Si Si Si O Si O O O Si O Si Si O Si Si O O Si O O Si O Si O O O O O O O Si Si O O O O Si O O O O O O Si O O Si O O O O Hf O Hf Hf Hf Hf O O O O O O O Hf O O O O O O Hf O Hf Hf O O O O O O Hf O O O O Hf O Hf O O O Hf O Hf O O O O Hf O O O O O Hf Hf Hf O O Hf Hf O O Hf O Hf Hf Hf O O O O Gd O O Gd Gd Gd O O O O O Gd Gd O O Zr Zr", "tags": "111010001010100110011111111010010001111111010010001100111010000001000010112111222221212221211121221211112122112121212222221122122212111112112112111111111111111111111", "positions_angstrom": [[3.572, 2.15, 9.937], [2.189, 7.933, 9.968], [7.831, 4.509, 11.82], [7.817, 4.798, 7.944], [8.056, 7.826, 19.354], [1.522, 1.25, 6.193], [5.402, 3.393, 7.687], [4.64, 0.647, 6.324], [6.056, 0.175, 12.772], [2.52, 8.545, 5.373], [4.322, 4.58, 9.73], [1.077, 5.396, 6.674], [4.284, 0.778, 9.37], [9.558, 6.74, 7.905], [8.636, 4.002, 6.788], [9.583, 0.843, 9.28], [5.99, 9.874, 14.144], [3.071, 0.876, 6.079], [10.462, 2.067, 8.546], [4.57, 9.084, 14.139], [0.622, 7.386, 12.259], [7.614, 6.493, 9.952], [5.98, 3.704, 13.537], [0.363, 4.215, 10.662], [10.068, 0.975, 12.204], [1.432, 8.446, 11.32], [6.684, 0.579, 11.362], [1.106, 8.886, 6.09], [9.787, 5.128, 9.845], [4.436, 5.568, 5.692], [0.708, 10.421, 5.63], [0.225, 4.148, 12.278], [4.964, 9.688, 5.69], [10.241, 6.297, 6.486], [1.336, 2.779, 5.587], [3.134, 8.434, 13.642], [3.292, 3.655, 10.598], [0.097, 9.396, 10.894], [7.218, 3.234, 12.617], [9.661, 0.285, 10.808], [5.806, 6.158, 11.968], [0.344, 2.767, 9.928], [2.011, 4.146, 6.22], [2.485, 9.219, 12.325], [1.316, 8.785, 7.717], [4.153, 4.334, 8.172], [8.123, 2.537, 13.788], [5.995, 3.208, 6.162], [0.04, 7.7, 5.708], [4.352, 5.691, 7.312], [1.935, 4.538, 10.342], [3.211, 6.878, 13.171], [7.597, 3.036, 6.057], [9.241, 5.176, 5.818], [3.082, 10.194, 9.298], [9.544, 7.036, 19.189], [7.342, 6.038, 11.508], [9.753, 3.099, 7.528], [8.171, 6.973, 12.543], [5.626, 4.54, 5.298], [3.855, 8.33, 7.612], [4.02, 8.399, 5.982], [4.667, 7.1, 5.246], [5.421, 1.825, 5.558], [1.115, 1.322, 7.738], [5.522, 0.298, 10.297], [2.792, 3.655, 7.573], [5.012, 0.698, 7.908], [2.661, 8.774, 8.634], [3.067, 4.83, 5.178], [3.589, 3.73, 12.15], [8.626, 5.834, 8.873], [2.35, 3.196, 19.895], [5.594, 0.542, 20.186], [2.183, 2.04, 23.821], [2.525, 6.261, 20.128], [3.772, 4.854, 19.449], [2.976, 4.755, 14.7], [7.432, 8.438, 23.394], [2.181, 5.852, 22.299], [0.432, 8.439, 23.397], [0.432, 3.187, 23.396], [7.432, 6.965, 22.006], [4.6, 6.183, 17.857], [0.431, 9.689, 21.812], [0.134, 4.103, 17.967], [0.433, 1.716, 22.006], [5.683, 7.293, 23.82], [0.433, 4.439, 21.814], [7.027, 2.704, 15.716], [9.18, 9.732, 23.767], [7.344, 2.741, 17.829], [7.551, 5.31, 18.217], [9.011, 0.195, 20.055], [9.181, 2.04, 23.82], [8.851, 2.906, 19.888], [3.933, 8.438, 23.397], [7.431, 1.715, 22.006], [7.068, 9.661, 19.752], [5.681, 5.851, 22.298], [5.363, 6.021, 14.934], [2.321, 0.196, 20.211], [2.923, 4.356, 17.655], [7.886, 4.549, 15.688], [2.182, 7.291, 23.822], [5.151, 3.234, 19.496], [5.681, 0.602, 22.296], [9.182, 7.291, 23.822], [7.244, 7.878, 16.64], [5.211, 3.264, 16.188], [3.93, 4.437, 21.815], [0.251, 3.595, 19.84], [7.431, 9.688, 21.81], [4.226, 4.909, 16.231], [3.93, 9.688, 21.813], [9.879, 9.982, 17.548], [2.179, 9.733, 23.77], [2.181, 0.602, 22.297], [0.432, 6.966, 22.007], [9.182, 0.603, 22.295], [5.682, 2.042, 23.821], [5.681, 4.483, 23.772], [3.339, 1.402, 17.798], [9.781, 9.473, 14.961], [7.432, 3.187, 23.397], [3.932, 1.715, 22.007], [0.368, 1.662, 18.738], [3.932, 6.964, 22.01], [7.43, 4.438, 21.813], [2.179, 4.482, 23.773], [8.108, 9.742, 16.156], [9.182, 5.852, 22.297], [6.425, 6.928, 18.289], [7.387, 10.46, 17.975], [5.449, 8.457, 19.316], [0.484, 10.02, 19.419], [3.83, 1.653, 19.575], [9.181, 4.481, 23.77], [5.728, 5.667, 20.13], [7.075, 3.974, 19.563], [5.682, 9.733, 23.769], [8.836, 1.448, 18.262], [9.651, 5.111, 16.464], [3.932, 3.187, 23.398], [0.349, 3.857, 15.302], [2.108, 8.53, 14.901], [1.213, 0.997, 15.576], [1.913, 9.242, 18.06], [7.41, 6.585, 14.698], [7.311, 8.874, 14.221], [9.799, 6.377, 14.874], [1.701, 2.63, 17.066], [1.055, 5.588, 13.722], [3.306, 8.405, 19.782], [8.783, 1.451, 16.133], [0.107, 8.121, 19.72], [9.495, 5.67, 20.129], [8.1, 10.211, 11.15], [6.429, 0.374, 15.37], [9.371, 8.693, 12.922], [10.207, 2.04, 14.148], [9.861, 6.733, 17.641], [7.007, 2.155, 11.409], [4.494, 5.221, 13.182], [1.031, 9.646, 16.206]]}, "structure_after_r2SCAN": {"cell_angstrom": [10.5, 10.5, 29.0], "elements": "O O O O O Si O Si O O O O Si O Si O Si O Si O O O O Si O Si Si Si O Si O O O Si O Si Si O Si Si O O Si O O Si O Si O O O O O O O Si Si O O O O Si O O O O O O Si O O Si O O O O Hf O Hf Hf Hf Hf O O O O O O O Hf O O O O O O Hf O Hf Hf O O O O O O Hf O O O O Hf O Hf O O O Hf O Hf O O O O Hf O O O O O Hf Hf Hf O O Hf Hf O O Hf O Hf Hf Hf O O O O Gd O O Gd Gd Gd O O O O O Gd Gd O O Zr Zr", "tags": "111010001010100110011111111010010001111111010010001100111010000001000010112111222221212221211121221211112122112121212222221122122212111112112112111111111111111111111", "positions_angstrom": [[3.525, 2.149, 9.922], [2.22, 7.893, 9.938], [7.783, 4.599, 11.716], [7.817, 4.798, 7.944], [8.019, 7.968, 19.165], [1.522, 1.25, 6.193], [5.402, 3.393, 7.687], [4.64, 0.647, 6.324], [6.077, 0.378, 12.714], [2.52, 8.545, 5.373], [4.283, 4.57, 9.736], [1.077, 5.396, 6.674], [4.245, 0.785, 9.351], [9.558, 6.74, 7.905], [8.636, 4.002, 6.788], [9.527, 0.851, 9.184], [5.947, 10.01, 14.041], [3.071, 0.876, 6.079], [10.462, 2.067, 8.546], [4.537, 9.203, 13.963], [0.576, 7.401, 12.15], [7.597, 6.558, 9.877], [5.9, 3.733, 13.329], [0.324, 4.194, 10.645], [10.005, 0.877, 12.106], [1.392, 8.455, 11.223], [6.674, 0.639, 11.26], [1.106, 8.886, 6.09], [9.756, 5.115, 9.85], [4.436, 5.568, 5.692], [0.708, 10.421, 5.63], [0.184, 4.078, 12.26], [4.964, 9.688, 5.69], [10.241, 6.297, 6.486], [1.336, 2.779, 5.587], [3.103, 8.516, 13.517], [3.22, 3.649, 10.574], [0.071, 9.375, 10.719], [7.177, 3.286, 12.454], [9.608, 0.239, 10.681], [5.724, 6.223, 11.828], [0.312, 2.728, 9.951], [2.011, 4.146, 6.22], [2.397, 9.291, 12.225], [1.316, 8.785, 7.717], [4.153, 4.334, 8.172], [8.071, 2.593, 13.631], [5.995, 3.208, 6.162], [0.04, 7.7, 5.708], [4.352, 5.691, 7.312], [1.872, 4.544, 10.281], [3.197, 6.964, 13.039], [7.597, 3.036, 6.057], [9.241, 5.176, 5.818], [3.042, 10.206, 9.279], [9.505, 7.18, 19.004], [7.271, 6.125, 11.421], [9.753, 3.099, 7.528], [8.083, 7.076, 12.447], [5.626, 4.54, 5.298], [3.855, 8.33, 7.612], [4.02, 8.399, 5.982], [4.667, 7.1, 5.246], [5.421, 1.825, 5.558], [1.115, 1.322, 7.738], [5.465, 0.288, 10.28], [2.792, 3.655, 7.573], [5.012, 0.698, 7.908], [2.661, 8.774, 8.634], [3.067, 4.83, 5.178], [3.433, 3.751, 12.139], [8.626, 5.834, 8.873], [2.34, 3.297, 19.708], [5.56, 0.666, 19.988], [2.139, 2.169, 23.605], [2.459, 6.334, 19.951], [3.741, 4.959, 19.296], [2.955, 4.844, 14.624], [7.389, 8.567, 23.178], [2.137, 5.981, 22.083], [0.389, 8.568, 23.18], [0.389, 3.317, 23.18], [7.389, 7.094, 21.79], [4.552, 6.335, 17.703], [0.388, 9.819, 21.596], [0.095, 4.228, 17.828], [0.389, 1.846, 21.79], [5.64, 7.422, 23.604], [0.389, 4.568, 21.597], [6.999, 2.788, 15.572], [9.137, 9.861, 23.551], [7.32, 2.866, 17.668], [7.513, 5.435, 18.008], [8.977, 0.337, 19.881], [9.138, 2.169, 23.604], [8.831, 3.054, 19.702], [3.889, 8.567, 23.181], [7.388, 1.844, 21.79], [7.036, 9.792, 19.562], [5.638, 5.98, 22.082], [5.324, 6.075, 14.778], [2.284, 0.344, 20.013], [2.91, 4.475, 17.514], [7.867, 4.607, 15.51], [2.138, 7.42, 23.606], [5.126, 3.364, 19.315], [5.638, 0.731, 22.08], [9.138, 7.42, 23.605], [7.172, 8.019, 16.517], [5.201, 3.377, 16.032], [3.886, 4.567, 21.599], [0.247, 3.677, 19.674], [7.388, 9.818, 21.594], [4.218, 5.014, 16.119], [3.887, 9.817, 21.597], [9.847, 10.136, 17.411], [2.136, 9.862, 23.554], [2.138, 0.732, 22.081], [0.389, 7.095, 21.791], [9.139, 0.732, 22.079], [5.638, 2.171, 23.605], [5.638, 4.612, 23.556], [3.334, 1.506, 17.608], [9.733, 9.504, 14.892], [7.388, 3.316, 23.18], [3.889, 1.845, 21.791], [0.342, 1.785, 18.582], [3.888, 7.093, 21.794], [7.386, 4.568, 21.597], [2.136, 4.612, 23.557], [8.065, 9.874, 16.037], [9.139, 5.981, 22.081], [6.381, 7.051, 18.153], [7.366, 10.615, 17.819], [5.436, 8.591, 19.142], [0.445, 10.158, 19.246], [3.819, 1.764, 19.378], [9.138, 4.61, 23.554], [5.707, 5.793, 19.935], [7.059, 4.097, 19.367], [5.639, 9.862, 23.553], [8.82, 1.584, 18.094], [9.593, 5.207, 16.338], [3.889, 3.316, 23.181], [0.315, 3.988, 15.196], [2.091, 8.594, 14.786], [1.168, 1.085, 15.379], [1.87, 9.374, 17.887], [7.367, 6.706, 14.604], [7.274, 9.025, 14.111], [9.755, 6.471, 14.749], [1.675, 2.754, 16.872], [1.039, 5.662, 13.649], [3.267, 8.505, 19.555], [8.738, 1.55, 15.98], [0.08, 8.259, 19.518], [9.42, 5.829, 19.95], [8.035, 10.209, 11.015], [6.353, 0.486, 15.294], [9.36, 8.772, 12.847], [10.221, 2.187, 13.921], [9.821, 6.855, 17.46], [7.034, 2.216, 11.216], [4.446, 5.264, 13.06], [0.99, 9.75, 16.048]]}, "run_times": ["melt and quench of 2 cells with the learned potential PET-MAD, 64 runs (165 atoms): 2,067 to 12,737 s each on 4 vCPUs (AMD EPYC, Intel Xeon).", "r²SCAN relaxation in VASP, 128 runs (165 atoms): 1,001 to 4,158 s each on 16 vCPUs (AMD EPYC, Intel Xeon).", "HSE06 single point in VASP, 4 runs (165 atoms): 1,374 to 1,859 s each on 16 vCPUs (AMD EPYC, Intel Xeon)."]}